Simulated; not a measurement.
{"formula": "Ca2NiAtO6", "space_group": "P2_1/c", "property": "orbital make-up of the electronic states", "method": {"name": "r²SCAN+U (U = 2.4 eV on Ni), with Löwdin's projections of the states", "program": "our DFT code", "known_error": "In our tests on eleven compounds of Cr to Ni, VASP's U, which acts on other orbitals than our DFT code's, gave the d states 1 to 9 points more of the valence edge, in one made the lowest empty state another band's, and moved the d states' centre up by up to 0.4 eV and the anion's p down by up to 0.6 in the five where those were compared, while another choice of orbitals often changes a share by 10 to 60% of itself."}, "notes": ["Our DFT code projects the states on free atoms' orbitals, made orthogonal by Löwdin's method, and our own script averages over energy, so counts and shares are approximate.", "A shell's centre is the mean energy of the middle 80% of its filled states, over all its element's atoms, and its marks are the means around their 10% and 90% points. Its count includes its share of the bonds, so a formally empty shell has one too.", "What a shell has below the lowest energy that is counted, as in the 2s bands of N, O and F, is left out, so its count can be short.", "Energies are from the Fermi level, and states are counted down to −12 eV. A shell may have gaps between its marks, so its centre is a mean and needn't be a level. Weight in a distant band can pull a mark far out, and the centre too.", "The U lowers the filled states of the shell that it acts on and raises the empty ones, so these figures depend on its size.", "Densities of states are of both spins, and are converged to about 5%, except beside narrow peaks and in dips. Those at the Fermi level are averaged over about 0.1 eV, so beside a steep edge they take in its tail.", "The rest of the states lies in shells that aren't named, such as most elements' outer s, or in no orbital, as between the atoms. Most metals' empty p shells aren't projected on, so their neighbours' counts and shares take in part of that weight.", "The empty d shell of Ca is projected on for the shares, and not for the counts.", "The d shell of Ca is wide enough to take in part of the neighbours' states, so its weight at the Fermi level can be too high.", "These states are calculated without spin–orbit coupling, which would split At 6p.", "The remaining notes are on the crystal's structure and ground state.", "Nearly all the compounds of At from which the hull is built are copies of like elements' compounds, so a missing competing phase is likelier than usual.", "Spin–orbit coupling, left out unless a result names it, is strong in At. In our r²SCAN tests it raised four astatides' formation energies by 0.2 eV per At atom, lowered KAtF₄'s by as much, and narrowed the astatides' gaps by up to 0.9 eV.", "r²SCAN+U can choose the wrong magnetic order, or give one to a crystal that really has none."], "caution": "The crystal's structure or ground state is in some doubt; see the notes after the results.", "values": {"filled_shells": {"Ni 3d": {"electrons_per_atom": 8.2, "centre_eV": -3.04, "lower_mark_eV": -5.1, "upper_mark_eV": -1.2}, "At 6p": {"electrons_per_atom": 1.8, "centre_eV": -6.25, "lower_mark_eV": -6.8, "upper_mark_eV": -3.9}, "O 2p": {"electrons_per_atom": 5.1, "centre_eV": -2.76, "lower_mark_eV": -5.7, "upper_mark_eV": -1.2}}, "states_at_the_fermi_level_per_eV_per_atom": 0.051, "mean_states_per_eV_per_atom_in_ranges_from_the_fermi_level": {"−1.5 to 0 eV": 0.47, "−0.3 to 0 eV": 0.32, "0 to 0.3 eV": 0.032, "0 to 1.5 eV": 0.067}, "shares_at_the_fermi_level_percent": {"O 2p": 74, "Ni 3d": 7, "Ca 3d": 1, "the rest": 18}, "states_at_the_fermi_level_per_eV_per_atom_of_its_element": {"Ca 3d": 0.003, "Ni 3d": 0.035, "At 6p": 0.0, "O 2p": 0.062}}, "structure": {"cell": {"a": 5.527, "b": 5.727, "c": 9.573, "beta": 124.33}, "sites": [["Ca", "4e", 0.2297, 0.0584, 0.7471], ["Ni", "2a", 0, 0, 0], ["At", "2d", 0.5, 0, 0.5], ["O", "4e", 0.1426, 0.2016, 0.4472], ["O", "4e", 0.2441, 0.7015, 0.4427], ["O", "4e", 0.3546, 0.0411, 0.2474]], "relaxed_in": "r²SCAN+U (U = 2.4 eV on Ni)", "starting_structure": "a guess, made by putting other elements into another crystal's structure, with its cell estimated from like compounds, by learned potentials and a fit to DFT's volumes"}, "ground_state": {"method": "r²SCAN+U", "program": "our DFT code", "energy_above_hull_meV_per_atom": 18, "magnetic_order": "ferromagnetic"}, "notes_on_the_results": {"notes": ["Within 1.5 eV of the Fermi level the density of states, per eV and atom and averaged over about 0.1 eV, is highest (1.23) at −1.35 eV. Within 1.5 eV of the Fermi level it is lowest (0.001) at the upper end of that range.", "The remaining notes are on the crystal's structure and ground state.", "The electrons with a U may settle in several states, and this is the lowest that a search found in this cell.", "The crystal comes out as a metal with its U, which suits insulators: a U favours moments, and an order of charges or orbitals that would open a gap can be missed."]}, "run_times": {"this_property": ["Our DFT code, r²SCAN+U single point with density of states, 2 runs (20 atoms, 210 k-points, 1,296-point k-mesh for the density of states, spin-polarised): 3.3 to 6.5 min each on 16 vCPUs (Intel Xeon).", "Of these, the runs added for the analysis of the shells (methods run: r²SCAN+U) used 53 vCPU-minutes.", "Of these, the runs added for the analysis of the Fermi level (methods run: r²SCAN+U) used 1.7 vCPU-hours.", "A calculation may also rest on runs that weren't added for it."]}}